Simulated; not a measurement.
{"formula": "FePdTeO6", "space_group": "P4_2nm", "property": "orbital make-up of the electronic states", "method": {"name": "r²SCAN+U (U = 2.5 eV on Fe), with Löwdin's projections of the states", "program": "our DFT code", "known_error": "In our tests on eleven compounds of Cr to Ni, VASP's U, which acts on other orbitals than our DFT code's, gave the d states 1 to 9 points more of the valence edge, in one made the lowest empty state another band's, and moved the d states' centre up by up to 0.4 eV and the anion's p down by up to 0.6 in the five where those were compared, while another choice of orbitals often changes a share by 10 to 60% of itself."}, "notes": ["Our DFT code projects the states on free atoms' orbitals, made orthogonal by Löwdin's method, and our own script averages over energy, so counts and shares are approximate.", "A shell's centre is the mean energy of the middle 80% of its filled states, over all its element's atoms, and its marks are the means around their 10% and 90% points. Its count includes its share of the bonds, so a formally empty shell has one too.", "What a shell has below the lowest energy that is counted, as in the 2s bands of N, O and F, is left out, so its count can be short.", "Energies are from the valence-band top, and states are counted down to −12 eV, or −17 for Te 5s. A shell may have gaps between its marks, so its centre is a mean and needn't be a level. Weight in a distant band can pull a mark far out, and the centre too.", "The U lowers the filled states of the shell that it acts on and raises the empty ones, so these figures depend on its size.", "The shares of the highest filled and the lowest empty state are means over any states that are degenerate with them. Those within 0.3 eV can differ, since a flatter band nearby can outweigh that state.", "The rest of the states lies in shells that aren't named, such as most elements' outer s, or in no orbital, as between the atoms. Most metals' empty p shells aren't projected on, so their neighbours' counts and shares take in part of that weight.", "These states are calculated without spin–orbit coupling, which would split Te 5p.", "The remaining notes are on the crystal's structure and ground state.", "r²SCAN+U can choose the wrong magnetic order, or give one to a crystal that really has none."], "caution": "The crystal's structure or ground state is in some doubt; see the notes after the results.", "values": {"filled_shells": {"Fe 3d": {"electrons_per_atom": 5.6, "centre_eV": -6.87, "lower_mark_eV": -8.5, "upper_mark_eV": -2.9}, "Pd 4d": {"electrons_per_atom": 8.1, "centre_eV": -3.68, "lower_mark_eV": -6.8, "upper_mark_eV": -1.2}, "Te 5s": {"electrons_per_atom": 0.7, "centre_eV": -11.25, "lower_mark_eV": -11.6, "upper_mark_eV": -6.9}, "Te 5p": {"electrons_per_atom": 1.3, "centre_eV": -7.08, "lower_mark_eV": -8.5, "upper_mark_eV": -3.7}, "O 2p": {"electrons_per_atom": 5.0, "centre_eV": -4.29, "lower_mark_eV": -7.7, "upper_mark_eV": -1.8}}, "shares_within_0.3_eV_of_the_valence_band_top_percent": {"O 2p": 43, "Pd 4d": 40, "Fe 3d": 8, "Te 5p": 1, "Te 5s": 1, "the rest": 7}, "shares_within_0.3_eV_of_the_conduction_band_bottom_percent": {"Pd 4d": 40, "O 2p": 35, "Fe 3d": 13, "Te 5s": 2, "Te 5p": 2, "the rest": 9}, "shares_of_the_highest_filled_state_percent": {"O 2p": 48, "Pd 4d": 39, "Fe 3d": 6, "Te 5p": 1, "the rest": 7}, "shares_of_the_lowest_empty_state_percent": {"Pd 4d": 41, "O 2p": 32, "Fe 3d": 12, "Te 5p": 3, "Te 5s": 2, "the rest": 10}, "other_spins_edge_below_the_valence_band_top_eV": 1.02, "other_spins_edge_above_the_conduction_band_bottom_eV": 0.18, "top_and_bottom_have_opposite_spins": false}, "structure": {"cell": {"a": 4.65, "c": 9.289}, "sites": [["Fe", "2a", 0, 0, 0], ["Pd", "2a", 0, 0, 0.331], ["Te", "2a", 0, 0, 0.6654], ["O", "4c", 0.1872, 0.1872, 0.8271], ["O", "4c", 0.1944, 0.1944, 0.508], ["O", "4c", 0.2044, 0.2044, 0.1592]], "relaxed_in": "r²SCAN+U (U = 2.5 eV on Fe)", "starting_structure": "a calculated one from the Alexandria database"}, "ground_state": {"method": "r²SCAN+U", "program": "our DFT code", "energy_above_hull_meV_per_atom": 25, "magnetic_order": "ferrimagnetic"}, "notes_on_the_results": {"notes": ["The remaining notes are on the crystal's structure and ground state.", "A distortion to a lower symmetry strains the crystal by up to 1.3% and shifts atoms by up to 0.08 Å, which is averaged out in the structure that is given.", "The electrons with a U may settle in several states, and this is the lowest that a search found in this cell.", "The crystal has moments on Pd, which has no U, and in our tests on such compounds so narrow a gap in r²SCAN+U was typically a seventh of HSE06's."]}, "run_times": {"this_property": ["Our DFT code, r²SCAN+U single point with density of states (36 atoms, 112 k-points, 432-point k-mesh for the density of states, spin-polarised): 16 min on 16 vCPUs (AMD EPYC)."]}}